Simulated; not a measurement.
{"formula": "MgAg2Sb", "space_group": "I4/mmm", "property": "plasma frequency and Fermi velocity", "method": {"name": "r²SCAN", "program": "The DFT code and BoltzTraP2 26.3.1", "known_error": "In our tests on 28 metals, its plasma frequencies missed the measured ones by 13% in the median and were mostly too high, most of all in the magnets Fe and FeSn, at 1.7 and 2.6 times the measured."}, "notes": ["BoltzTraP2 interpolated the bands from 278 irreducible k-points. The sums over the Fermi surface are at 300 K, without spin–orbit coupling. The plasma frequency is Drude's, unscreened. All electrons are taken to have one mean free path λ, which isn't calculated. Correlations that make electrons heavier are left out."], "values": {"plasma_frequency_eV": 5.76, "rms_fermi_velocity_1e5_m_per_s": 10.2, "resistivity_times_mean_free_path_1e-16_ohm_m2": 16.1, "lowest_plasma_frequency_eV": 4.98, "highest_plasma_frequency_eV": 7.06, "resistivity_times_mean_free_path_along_best_axis_1e-16_ohm_m2": 11.6, "resistivity_times_mean_free_path_along_worst_axis_1e-16_ohm_m2": 19.9}, "structure": {"cell": {"a": 4.234, "c": 8.926}, "sites": [["Mg", "2a", 0, 0, 0], ["Ag", "4d", 0, 0.5, 0.25], ["Sb", "2b", 0, 0, 0.5]], "relaxed_in": "r²SCAN", "starting_structure": "a calculated one from the Alexandria database"}, "ground_state": {"method": "r²SCAN", "program": "dft", "energy_above_hull_meV_per_atom": 138, "magnetic_order": "none"}, "notes_on_the_results": {"notes": ["The plasma frequency is 4.98 eV in the ab plane and 7.06 along c, with a root mean square of 5.76. On their own k-mesh, these sums have 0.25 states per eV and atom at the Fermi level.", "The resistivity times λ is 19.9 × 10⁻¹⁶ Ω m² in the ab plane and 11.6 along c, with a harmonic mean of 16.1."]}, "run_times": {"this_property": ["r²SCAN single point with band energies, 3 runs (4 atoms, 600 k-points): from 13 s (bands at 278 k-points) to 20 s (bands at 100 k-points) on 4 vCPUs (Intel Xeon), summing to 47 s.", "BoltzTraP2, band interpolation and Boltzmann transport, 2 runs (4 atoms, 3 bands): 7 s (100 irreducible k-points) and 8 s (278 irreducible k-points) on 4 vCPUs (Intel Xeon).", "Together these used 4.1 vCPU-minutes."]}}